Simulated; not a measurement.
{"formula": "CdSiP2", "space_group": "I-42d", "property": "relaxed structure and ground state", "method": {"name": "optB86b-vdW", "program": "VASP 6.6.1", "in_general": "The crystal is relaxed with density functional theory in VASP, a plane-wave PAW code, using optB86b-vdW, a nonlocal van der Waals functional, with spin. DFT starts from a learned potential's guess (PET-MAD or PET-OMat) where that lies near the starting structure, and from the starting structure too where the guess goes far. A few collinear magnetic orders are tried wherever a moment survives, and the relaxation keeps the starting symmetry unless such an order lowers it. All this is at 0 K, for perfectly ordered crystals, without zero-point energy, spin–orbit coupling or a Hubbard U. VASP gives the energies, forces and stresses, and our own optimiser moves the atoms and the cell, with the stress corrected for the finite cutoff."}, "values": {"volume_Å3_per_atom": 21.3, "density_g_per_cm3": 3.95, "formation_energy_eV_per_atom": -0.205, "band_gap_eV": 1.37, "least_direct_gap_eV": 1.37, "magnetic_order": "none"}, "structure": {"cell": {"a": 5.689, "c": 10.527}, "sites": [["Cd", "4a", 0, 0, 0], ["Si", "4b", 0, 0, 0.5], ["P", "8d", 0.294, 0.25, 0.125]], "relaxed_in": "optB86b-vdW", "starting_structure": "a calculated one from the Open Quantum Materials Database", "before_relaxation": {"space_group": "I-42d", "cell": {"a": 5.714, "c": 10.494}, "sites": [["Cd", "4a", 0, 0, 0], ["Si", "4b", 0, 0, 0.5], ["P", "8d", 0.296, 0.25, 0.125]]}}, "notes_on_the_results": {"notes": ["Relaxed CdSiP₂: space group I-42d, 8 atoms in the primitive cell, 21.30 Å³ per atom, 3.95 g/cm³", "Neighbours: Cd has 4 P at 2.56 Å [CdP₄ tetrahedron, angles 105 to 118°]. Si has 4 P at 2.26 Å [SiP₄ tetrahedron]. P has 2 Si at 2.26 Å (118° apart) and 2 Cd at 2.56 Å. The shortest Cd–Cd distance is 3.88 Å, Cd–Si 3.88 Å and Si–Si 3.88 Å.", "Formation energy: −0.205 eV per atom, from hcp Cd (space group P6_3/mmc), Si (space group Fd-3m) and black P (space group Cmce; measured enthalpies start from red P or else from white P, which lies higher).", "Magnetism: no moments survive from a start with parallel spins.", "Band gap (optB86b-vdW): 1.37 eV, direct, at Γ."]}, "run_times": {"this_calculation": ["VASP, optB86b-vdW single point, 2 runs (8 atoms): 30 s (32 k-points, spin-polarised, light settings) and 42 s (147 k-points) on 16 vCPUs (AMD EPYC).", "The learned potential PET-OMat, finite-difference Hessian to precondition DFT's relaxation (8 atoms): 8 s on 4 vCPUs (AMD EPYC).", "VASP, optB86b-vdW relaxation (8 atoms, 32 k-points, 3 steps): 50 s on 16 vCPUs (AMD EPYC).", "VASP, optB86b-vdW single point with band energies (8 atoms, 75 k-points, bands at 49 k-points): 42 s on 16 vCPUs (Intel Xeon).", "Together these used 44 vCPU-minutes."]}}